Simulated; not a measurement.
{"material": "amorphous Ta₈₅Al₁₅ oxide", "nominal_atomic_percent": {"Al": 4.48, "O": 70.15, "Ta": 25.37}, "how_its_cells_were_made": "The learned potential PET-MAD-S 1.6 cooled 6 melts of about 100 atoms (starting temperature 4200 to 4400 K) at 92 to 97 K/ps, with its pressure corrected to DFT's, to 45% of their starting temperature, and then to 300 K in a few ps. VASP, in r²SCAN+rVV10 without spin, then relaxed each glass's atoms and volume at 0 K. Springs kept the hot anions from pairing. So fast a quench leaves more disorder than a real glass has, and the composition may really crystallise or unmix.", "cell": "Number 5 of 6. One cell's values scatter about the glass's.", "atoms_in_the_cell": {"Al": 5, "O": 70, "Ta": 25}, "structure": {"method": "A learned potential's quench, last relaxed in r²SCAN+rVV10 by our DFT code.", "cubic_cell_side_angstrom": 11.126, "positions_angstrom": {"Al": [[2.81, 4.42, 3.77], [4.1, 1.62, 4.79], [10.81, 2.08, 7.11], [1.93, 10.71, 10.27], [3.87, 7.55, 3.56]], "O": [[9.62, 1.06, 3.77], [7.56, 10.54, 4.18], [8.08, 7.54, 4.34], [4.33, 6.26, 0.8], [5.59, 7.36, 3.05], [6.22, 4.05, 0.85], [5.76, 1.37, 4.35], [2.76, 11.12, 1.13], [5.92, 4.87, 3.41], [9.96, 3.17, 2.43], [0.41, 11.1, 2.73], [6.74, 0.29, 10.96], [3.43, 7.19, 7.79], [0.72, 7.04, 4.99], [8.3, 4.29, 8.29], [8.17, 3.43, 4.14], [1.71, 1.39, 10.43], [2.6, 4.98, 5.66], [9.32, 10.98, 1.29], [5.06, 9.42, 7.76], [7.94, 1.6, 6.06], [1.31, 5.71, 7.85], [6.12, 3.39, 7.05], [7.88, 5.99, 2.22], [5.82, 8.67, 5.38], [11.1, 0.55, 6.21], [2.44, 3.73, 10.79], [1.16, 6.35, 1.14], [3.99, 3.37, 4.64], [7.4, 2.61, 9.94], [0.54, 9.97, 0.12], [6.57, 7.12, 7.85], [1.03, 2.1, 1.75], [8.31, 8.81, 10.52], [3.51, 7.59, 5.34], [9.76, 5.67, 4.19], [10.41, 3.2, 5.82], [9.46, 2.09, 8.3], [5.02, 5.73, 6.3], [7.31, 1.71, 2.14], [4.11, 1.64, 6.56], [10.02, 9.03, 3.61], [1.15, 2.73, 7.84], [4.63, 1.92, 0.55], [3.02, 3.76, 2.01], [9.85, 2.11, 0.07], [3.03, 0.87, 3.69], [1.57, 8.68, 2.28], [9.51, 6.96, 6.67], [3.53, 4.02, 8.13], [3.58, 0.15, 9.38], [8.9, 4.9, 11.07], [1.23, 8.23, 7.41], [10.44, 9.3, 5.99], [6.93, 9.28, 1.92], [1.38, 10.06, 4.7], [3.9, 9.3, 3.27], [9.79, 7.73, 1.24], [8.93, 6.7, 9.25], [7.53, 5.47, 5.89], [6.76, 6.78, 0.12], [0.29, 7.52, 10.11], [0.95, 10.64, 8.67], [2.9, 10.5, 6.78], [2.53, 5.94, 10.05], [11.04, 4.18, 9.63], [2.61, 8.92, 10.14], [6.24, 0.89, 8.14], [3.09, 6.04, 3.05], [1.08, 4.07, 3.82]], "Ta": [[8.61, 6.84, 11.1], [1.92, 7.52, 9.21], [6.45, 2.14, 0.49], [4.43, 0.1, 7.82], [7.56, 1.38, 4.15], [10.44, 3.89, 4.12], [2.69, 5.37, 0.91], [10.04, 7.64, 4.98], [2.42, 10.38, 2.89], [10.68, 10.62, 4.41], [4.41, 4.02, 6.5], [2.07, 6.65, 6.26], [1.09, 10.13, 6.95], [8.14, 6.09, 7.63], [9.37, 3.45, 9.97], [1.73, 4.12, 8.93], [10.4, 1.44, 1.81], [7.45, 2.27, 7.78], [2.63, 2.0, 0.76], [6.8, 8.79, 3.79], [7.85, 10.14, 0.57], [7.63, 5.23, 4.04], [6.01, 5.76, 1.6], [0.43, 8.27, 0.82], [5.05, 7.73, 6.87]]}}, "density": {"method": "The volume that VASP's r²SCAN+rVV10 gave after the learned potential's quench.", "known_error": "It was 4% from the measured density (root mean square) in 45 oxide glasses and dense films.", "g_per_cm3": 6.97}, "thermal_conductivity": {"method": "Calculated by the harmonic theory of Allen and Feldman, in r²SCAN+rVV10 without spin, by our plane-wave PAW DFT code. That relaxed the cell's atoms again at its volume, to 0.003 eV/Å, and found its force constants by perturbation theory, at 500 eV and Γ. They were interpolated to 4×4×4 wavevectors, with the long-ranged forces of the Born charges. A mode's diffusivity sums its couplings to the others by the heat flux, and we gave that sum's delta function a Gaussian's standard deviation of 1.2 meV, which is four spacings of the lower half of the modes. The modes have Bose–Einstein statistics, and the structure is frozen at every temperature. Anharmonicity, the long free paths of sound waves, any electrons' heat and a film's interfaces are left out.", "known_error": "It usually reads low, and it failed its check on films. For about 55 bulk oxide glasses at room temperature, it gave a median 0.8 of the measured value, and 0.65 to 1.1 for eight in ten. About a quarter of those were measured as diffusivities, which we multiplied by our own heat capacities. For 19 oxide and nitride films the median was 0.8 too, but that range was 0.5 to 1.6, and it predicted the changes between one laboratory's films no better than assuming none. In–Zn and In–Ga–Zn oxides read 0.45 to 0.75, and no oxide of Hf or Zr could be checked. Other temperatures are nearly unchecked, and the cold values can be much lower still, as Si₃N₄'s was at 100 K.", "cautions": ["Some of these results are doubtful; see the notes after them."], "at_300_k_w_per_m_k": 0.69, "along_x_y_and_z_at_300_k_w_per_m_k": [0.651, 0.721, 0.7], "by_temperature_w_per_m_k": {"100 K": 0.354, "150 K": 0.479, "200 K": 0.57, "250 K": 0.639, "300 K": 0.69, "400 K": 0.761, "500 K": 0.803, "600 K": 0.829}, "notes_on_the_results": {"cautions": ["In this cell, some interpolated modes away from Γ are imaginary, and are left out."]}}, "dielectric_response": {"method": "Perturbation theory in r²SCAN+rVV10 by our DFT code, on a shifted 2×2×2 mesh, with the ions' part from the harmonic modes at Γ. One soft mode can dominate that part in a cell.", "known_error": "These weren't themselves checked against measurements. In 356 oxide cells both constants were a median 2% above those of a method in VASP, whose static constant erred by about 25% against measured oxides. That one was 1.6 to 1.8 times too high for five of nine films with much La or Zr, and only 0.4 to 0.6 of the four highest measured constants, those of Nb₂O₅, SrTa₂O₆, LaLuO₃ and a bismuth borate.", "electronic_dielectric_constant": 4.03, "static_dielectric_constant": 18.1, "mean_born_charges_e": {"Al": 3.34, "O": -2.4, "Ta": 6.04}}, "run_times": ["r²SCAN+rVV10 relaxation, perturbation theory with a field and Allen–Feldman sums in our DFT code (100 atoms): 531 s on 16 vCPUs (AMD EPYC)."]}